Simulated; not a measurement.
{"pair": "Mo–In", "atomic_numbers": [42, 49], "series": ["Short-range repulsion between Mo and another atom", "Short-range repulsion between In and another atom"], "about": "The energy of two neutral atoms as they're pushed together, over that of the separate atoms in the same method. It sets how an ion scatters and slows in plasma etching, sputtering and implantation. Each value is that of the lowest electronic state found with the nuclei at rest. A real collision can be too fast to stay in that state, and can eject electrons, and in a solid the neighbours change the last few eV.", "method": "All-electron calculations in PySCF, spin-unrestricted, with scalar relativity (spin-free X2C), Gaussian nuclei, density fitting and no spin–orbit coupling. The basis is Dyall's uncontracted all-electron triple-zeta one, to which we added even-tempered diffuse functions, and d and f functions in its gaps. It has no counterpoise correction. Of the functionals, r²SCAN is the main one, and only ωB97M-V has a term for dispersion.", "search": "At each distance r²SCAN searched the spins and the numbers of filled σ, π, δ and φ orbitals, in the like double-zeta basis, with real orbitals and the symmetry C2v. It moved one electron at a time, tried the neighbouring distances' configurations and orbitals, and tried opposite spins on the two atoms. The other methods ranked up to twelve of its configurations within 2 eV of its lowest, in that basis. Its own lowest few and each of theirs were then run in the triple-zeta basis, where each method gives its lowest. They all start from r²SCAN's orbitals, so they can miss a state that it puts higher or lacks, as where Hartree–Fock would part the two spins further, or slide into another of the same symmetry. No solution's stability was tested, so one may be a saddle point, and too high. For each free atom, up to eight within 2 eV were run in every method. A d-block atom was also run from every high-spin filling of its s and d orbitals, and of their hybrids. Under about 100 eV, Hartree–Fock then made a like search of its own for the pair, and gives the lower of its two results. MP2 and CCSD(T) weren't run on that search's states.", "correlated_methods": "CCSD(T) is unrestricted MP2 in the triple-zeta basis, plus the difference between CCSD(T) and MP2 in the double-zeta one, without its highest empty orbitals. For the pair it's the lowest over the configurations that are lowest in r²SCAN, ωB97M-V or MP2. A run with an amplitude over 0.6 has broken down, and isn't counted, for the pair or for an atom. CCSD(T) also needs the same Hartree–Fock determinant in both bases. So under 100 eV it isn't given where a jump in the difference between their MP2 correlation energies suggests otherwise, as at about 0.2% of points. MP2 and CCSD(T) correlate the outer 35 of the 91 electrons, and are given only at distances where a gap still lies between those and the rest. In MP2 tests of four heavy pairs that freeze shallow shells, that raised the repulsion by up to 4% at 20 to 110 eV, and by up to 16% at a few eV.", "formulas": "ZBL, Kr–C and Molière aren't calculations of this pair. They're the general screened Coulomb formulas that simulators of sputtering and implantation use, with the last two on Firsov's screening length, as in SDTrimSP's manual (Mutzke et al., report IPP 2019-02).", "numerical_checks": "A sample of 89 pairs was searched again, about twice as widely. Atoms with open d shells are the hardest to search, and there is one such atom in 39 of those pairs, and two in 14. Of the sample's 1845 distances, the second search was over 0.05 eV lower at 5 (at worst by 0.08 eV, for Mg–La at 2.2 Å, or 4% of its energy of 2.11 eV), and the first at 4 (at worst by 0.12 eV, for Br–Zr at 2 Å, or 7.1% of its energy of -1.67 eV). At 24 test geometries of 12 pairs, a much finer grid, exact integrals on the same density, and dropping fewer nearly dependent functions each moved r²SCAN's repulsion by at most 0.004 eV, and at most 0.7%.", "lab_check": "This sort of pair hasn't been checked against measurements, which we have only for pairs of noble gases. Pairs of noble gases missed our check against 26 curves of 14 pairs, which were fitted to the scattering of fast beams between 1954 and 1974, and mostly come from one review (Leonas, Sov. Phys. Usp. 15, 266 (1973)). At the middles of those curves, from 0.4 to 78 eV, r²SCAN's closest approach is off by a mean 5.4% (the mark was 5%, the signed mean is +3.7% and the worst 13%), CCSD(T)'s by 5.4% and the ZBL formula's by 9.7%. In its changes between pairs, of a mean 0.61 Å, r²SCAN is off by 21% (the mark was a third), with the right sign in 219 of the 222 over 0.1 Å.", "doubts": ["Some of these results are doubtful; see the notes after them."], "free_atoms_in_r²SCAN": {"Mo": {"spin": 6, "highest_filled_level_eV": -4.82}, "In": {"spin": 1, "highest_filled_level_eV": -3.06}}, "energies_eV": [{"distance_Å": 0.35, "r²SCAN": 8202.4, "LDA": 8177.8, "PBE0": 8197.9, "ωB97M-V": 8202.6, "Hartree–Fock": 8222.2, "ZBL": 8194.9, "Kr–C": 7705.2, "Molière": 8617.0}, {"distance_Å": 0.4, "r²SCAN": 5624.4, "LDA": 5604.2, "PBE0": 5620.1, "ωB97M-V": 5623.7, "Hartree–Fock": 5638.3, "MP2": 5630.3, "CCSD(T)": 5631.8, "ZBL": 5668.8, "Kr–C": 5304.2, "Molière": 6200.5}, {"distance_Å": 0.45, "r²SCAN": 4011.3, "LDA": 3994.2, "PBE0": 4008.0, "ωB97M-V": 4010.8, "Hartree–Fock": 4024.0, "MP2": 4016.3, "CCSD(T)": 4016.9, "ZBL": 4031.4, "Kr–C": 3748.0, "Molière": 4559.1}, {"distance_Å": 0.5, "r²SCAN": 2965.7, "LDA": 2952.4, "PBE0": 2963.5, "ωB97M-V": 2965.9, "Hartree–Fock": 2976.5, "MP2": 2969.9, "CCSD(T)": 2970.6, "ZBL": 2932.2, "Kr–C": 2706.3, "Molière": 3406.0}, {"distance_Å": 0.6, "r²SCAN": 1706.1, "LDA": 1695.2, "PBE0": 1704.3, "ωB97M-V": 1706.1, "Hartree–Fock": 1716.7, "MP2": 1708.2, "CCSD(T)": 1709.6, "ZBL": 1634.6, "Kr–C": 1486.1, "Molière": 1966.0}, {"distance_Å": 0.7, "r²SCAN": 998.3, "LDA": 989.7, "PBE0": 996.8, "ωB97M-V": 998.2, "Hartree–Fock": 1006.8, "MP2": 999.3, "CCSD(T)": 1000.7, "ZBL": 960.4, "Kr–C": 860.5, "Molière": 1170.7}, {"distance_Å": 0.8, "r²SCAN": 586.3, "LDA": 580.0, "PBE0": 585.2, "ωB97M-V": 586.2, "Hartree–Fock": 592.6, "MP2": 586.4, "CCSD(T)": 587.6, "ZBL": 586.8, "Kr–C": 517.9, "Molière": 712.4}, {"distance_Å": 0.9, "r²SCAN": 358.0, "LDA": 353.0, "PBE0": 357.2, "ωB97M-V": 357.7, "Hartree–Fock": 363.1, "MP2": 357.6, "CCSD(T)": 358.6, "ZBL": 369.7, "Kr–C": 320.6, "Molière": 440.5}, {"distance_Å": 1.0, "r²SCAN": 228.2, "LDA": 224.0, "PBE0": 227.5, "ωB97M-V": 227.8, "Hartree–Fock": 232.8, "MP2": 227.4, "CCSD(T)": 228.5, "ZBL": 239.0, "Kr–C": 202.8, "Molière": 275.9}, {"distance_Å": 1.1, "r²SCAN": 150.3, "LDA": 146.4, "PBE0": 149.8, "ωB97M-V": 149.8, "Hartree–Fock": 154.9, "MP2": 149.3, "CCSD(T)": 150.4, "ZBL": 158.0, "Kr–C": 130.3, "Molière": 174.5}, {"distance_Å": 1.2, "r²SCAN": 101.0, "LDA": 97.26, "PBE0": 100.5, "ωB97M-V": 100.4, "Hartree–Fock": 106.1, "MP2": 99.78, "CCSD(T)": 101.0, "ZBL": 106.5, "Kr–C": 84.7, "Molière": 111.3}, {"distance_Å": 1.3, "r²SCAN": 68.3, "LDA": 65.02, "PBE0": 68.08, "ωB97M-V": 67.99, "Hartree–Fock": 73.57, "MP2": 67.49, "CCSD(T)": 68.47, "ZBL": 73.1, "Kr–C": 55.6, "Molière": 71.48}, {"distance_Å": 1.4, "r²SCAN": 46.22, "LDA": 43.22, "PBE0": 46.08, "ωB97M-V": 45.9, "Hartree–Fock": 50.98, "MP2": 45.08, "CCSD(T)": 46.14, "ZBL": 51.01, "Kr–C": 36.78, "Molière": 46.18}, {"distance_Å": 1.5, "r²SCAN": 30.85, "LDA": 28.4, "PBE0": 30.96, "ωB97M-V": 31.06, "Hartree–Fock": 35.47, "MP2": 30.67, "CCSD(T)": 31.17, "ZBL": 36.13, "Kr–C": 24.48, "Molière": 29.99}, {"distance_Å": 1.6, "r²SCAN": 20.47, "LDA": 18.29, "PBE0": 20.63, "ωB97M-V": 20.68, "Hartree–Fock": 24.74, "MP2": 20.55, "CCSD(T)": 20.71, "ZBL": 25.95, "Kr–C": 16.38, "Molière": 19.56}, {"distance_Å": 1.8, "r²SCAN": 8.804, "LDA": 7.013, "PBE0": 8.953, "ωB97M-V": 8.931, "Hartree–Fock": 12.05, "MP2": 9.083, "CCSD(T)": 8.924, "ZBL": 13.87, "Kr–C": 7.423, "Molière": 8.418}, {"distance_Å": 2.0, "r²SCAN": 3.392, "LDA": 2.112, "PBE0": 3.576, "ωB97M-V": 3.699, "Hartree–Fock": 5.806, "MP2": 3.652, "CCSD(T)": 3.585, "ZBL": 7.707, "Kr–C": 3.409, "Molière": 3.668}, {"distance_Å": 2.2, "r²SCAN": 0.735, "LDA": -0.317, "PBE0": 0.916, "ωB97M-V": 1.061, "Hartree–Fock": 2.729, "MP2": 1.089, "CCSD(T)": 0.937, "ZBL": 4.415, "Kr–C": 1.582, "Molière": 1.614}, {"distance_Å": 2.4, "r²SCAN": -0.38, "LDA": -1.255, "PBE0": -0.208, "ωB97M-V": -0.158, "Hartree–Fock": 1.133, "MP2": -0.092, "CCSD(T)": -0.253, "ZBL": 2.589, "Kr–C": 0.74, "Molière": 0.716}, {"distance_Å": 2.6, "r²SCAN": -0.788, "LDA": -1.719, "PBE0": -0.778, "ωB97M-V": -0.866, "Hartree–Fock": 0.365, "MP2": -0.733, "CCSD(T)": -0.93, "ZBL": 1.545, "Kr–C": 0.349, "Molière": 0.32}], "closest_approach": {"about": "The turning point of a head-on collision with that energy in the centre-of-mass frame, by interpolating each method's energies.", "values": [{"energy_eV": 1, "distance_Å": {"r²SCAN": 2.17, "LDA": 2.072, "PBE0": 2.19, "ωB97M-V": 2.207, "Hartree–Fock": 2.425, "MP2": 2.211, "CCSD(T)": 2.193, "ZBL": 2.773, "Kr–C": 2.321, "Molière": 2.318}, "formulas'_errors_in_%_of_r²SCAN's_distance": {"ZBL": 27.8, "Kr–C": 6.9, "Molière": 6.8}, "of_the_methods_but_Hartree–Fock": {"spread_in_%_of_r²SCAN's_distance": 6.4, "against_ZBL": "all stop the atoms closer together"}}, {"energy_eV": 3, "distance_Å": {"r²SCAN": 2.022, "LDA": 1.951, "PBE0": 2.032, "ωB97M-V": 2.041, "Hartree–Fock": 2.176, "MP2": 2.038, "CCSD(T)": 2.033, "ZBL": 2.344, "Kr–C": 2.033, "Molière": 2.049}, "formulas'_errors_in_%_of_r²SCAN's_distance": {"ZBL": 15.9, "Kr–C": 0.6, "Molière": 1.3}, "of_the_methods_but_Hartree–Fock": {"spread_in_%_of_r²SCAN's_distance": 4.4, "against_ZBL": "all stop the atoms closer together"}}, {"energy_eV": 10, "distance_Å": {"r²SCAN": 1.771, "LDA": 1.729, "PBE0": 1.774, "ωB97M-V": 1.773, "Hartree–Fock": 1.851, "MP2": 1.777, "CCSD(T)": 1.773, "ZBL": 1.91, "Kr–C": 1.724, "Molière": 1.759}, "formulas'_errors_in_%_of_r²SCAN's_distance": {"ZBL": 7.9, "Kr–C": -2.6, "Molière": -0.7}, "of_the_methods_but_Hartree–Fock": {"spread_in_%_of_r²SCAN's_distance": 2.7, "against_ZBL": "all stop the atoms closer together"}}, {"energy_eV": 30, "distance_Å": {"r²SCAN": 1.507, "LDA": 1.487, "PBE0": 1.508, "ωB97M-V": 1.509, "Hartree–Fock": 1.547, "MP2": 1.506, "CCSD(T)": 1.51, "ZBL": 1.556, "Kr–C": 1.45, "Molière": 1.5}, "formulas'_errors_in_%_of_r²SCAN's_distance": {"ZBL": 3.2, "Kr–C": -3.8, "Molière": -0.5}, "of_the_methods_but_Hartree–Fock": {"spread_in_%_of_r²SCAN's_distance": 1.5, "against_ZBL": "all stop the atoms closer together"}}, {"energy_eV": 100, "distance_Å": {"r²SCAN": 1.203, "LDA": 1.193, "PBE0": 1.201, "ωB97M-V": 1.201, "Hartree–Fock": 1.216, "MP2": 1.199, "CCSD(T)": 1.203, "ZBL": 1.216, "Kr–C": 1.161, "Molière": 1.224}, "formulas'_errors_in_%_of_r²SCAN's_distance": {"ZBL": 1.2, "Kr–C": -3.4, "Molière": 1.8}, "of_the_methods_but_Hartree–Fock": {"spread_in_%_of_r²SCAN's_distance": 0.8, "against_ZBL": "all stop the atoms closer together"}}, {"energy_eV": 300, "distance_Å": {"r²SCAN": 0.938, "LDA": 0.935, "PBE0": 0.938, "ωB97M-V": 0.938, "Hartree–Fock": 0.942, "MP2": 0.938, "CCSD(T)": 0.939, "ZBL": 0.947, "Kr–C": 0.914, "Molière": 0.982}, "formulas'_errors_in_%_of_r²SCAN's_distance": {"ZBL": 1.0, "Kr–C": -2.6, "Molière": 4.6}, "of_the_methods_but_Hartree–Fock": {"spread_in_%_of_r²SCAN's_distance": 0.4, "against_ZBL": "all stop the atoms closer together"}}, {"energy_eV": 1000, "distance_Å": {"r²SCAN": 0.7, "LDA": 0.698, "PBE0": 0.699, "ωB97M-V": 0.7, "Hartree–Fock": 0.701, "MP2": 0.7, "CCSD(T)": 0.7, "ZBL": 0.692, "Kr–C": 0.672, "Molière": 0.731}, "formulas'_errors_in_%_of_r²SCAN's_distance": {"ZBL": -1.1, "Kr–C": -4.0, "Molière": 4.5}, "of_the_methods_but_Hartree–Fock": {"spread_in_%_of_r²SCAN's_distance": 0.3, "against_ZBL": "all stop the atoms farther apart"}}, {"energy_eV": 3000, "distance_Å": {"r²SCAN": 0.498, "LDA": 0.4973, "PBE0": 0.4979, "ωB97M-V": 0.4981, "Hartree–Fock": 0.4987, "MP2": 0.4983, "CCSD(T)": 0.4983, "ZBL": 0.4963, "Kr–C": 0.4839, "Molière": 0.522}, "formulas'_errors_in_%_of_r²SCAN's_distance": {"ZBL": -0.4, "Kr–C": -2.9, "Molière": 4.9}, "of_the_methods_but_Hartree–Fock": {"spread_in_%_of_r²SCAN's_distance": 0.2, "against_ZBL": "all stop the atoms farther apart"}}]}, "momentum_transfer_cross_section": {"about": "The classical scattering integral of 1 − cos θ over the impact area, at that energy in the centre-of-mass frame, by our own quadrature. A calculated curve counts only where it's positive, so the pair's attraction is left out. The nuclear stopping is the energy that the moving atom loses to one at rest, integrated over the impact area, and so is that area times half its loss in a head-on collision. It's for the elements' mean masses, and leaves out electronic stopping.", "values": [{"energy_eV": 100, "area_Å²": {"r²SCAN": 5.27, "LDA": 5.18, "PBE0": 5.26, "ωB97M-V": 5.26, "Hartree–Fock": 5.42, "MP2": 5.23, "CCSD(T)": 5.27, "ZBL": 5.38, "Kr–C": 4.85, "Molière": 5.31}, "formulas'_errors_in_%_of_r²SCAN's_area": {"ZBL": 2.1, "Kr–C": -8.0, "Molière": 0.8}, "nuclear_stopping": {"Mo on In": {"energy_in_the_laboratory_eV": 184, "eV_Å²": {"r²SCAN": 480.0, "ZBL": 490.0}}, "In on Mo": {"energy_in_the_laboratory_eV": 220, "eV_Å²": {"r²SCAN": 574.0, "ZBL": 586.0}}}}, {"energy_eV": 300, "area_Å²": {"r²SCAN": 3.28, "LDA": 3.26, "PBE0": 3.28, "ωB97M-V": 3.28, "Hartree–Fock": 3.31, "MP2": 3.27, "CCSD(T)": 3.28, "ZBL": 3.33, "Kr–C": 3.09, "Molière": 3.52}, "formulas'_errors_in_%_of_r²SCAN's_area": {"ZBL": 1.5, "Kr–C": -5.8, "Molière": 7.1}, "nuclear_stopping": {"Mo on In": {"energy_in_the_laboratory_eV": 551, "eV_Å²": {"r²SCAN": 897.0, "ZBL": 910.0}}, "In on Mo": {"energy_in_the_laboratory_eV": 659, "eV_Å²": {"r²SCAN": 1070.0, "ZBL": 1090.0}}}}, {"energy_eV": 1000, "area_Å²": {"r²SCAN": 1.85, "LDA": 1.84, "PBE0": 1.85, "ωB97M-V": 1.85, "Hartree–Fock": 1.86, "MP2": 1.85, "CCSD(T)": 1.85, "ZBL": 1.84, "Kr–C": 1.73, "Molière": 2.04}, "formulas'_errors_in_%_of_r²SCAN's_area": {"ZBL": -0.5, "Kr–C": -6.4, "Molière": 10.3}, "nuclear_stopping": {"Mo on In": {"energy_in_the_laboratory_eV": 1836, "eV_Å²": {"r²SCAN": 1680.0, "ZBL": 1680.0}}, "In on Mo": {"energy_in_the_laboratory_eV": 2197, "eV_Å²": {"r²SCAN": 2010.0, "ZBL": 2010.0}}}}, {"energy_eV": 3000, "area_Å²": {"r²SCAN": 1.01, "LDA": 1.0, "PBE0": 1.01, "ωB97M-V": 1.01, "Hartree–Fock": 1.01, "MP2": 1.01, "CCSD(T)": 1.01, "ZBL": 0.985, "Kr–C": 0.934, "Molière": 1.1}, "formulas'_errors_in_%_of_r²SCAN's_area": {"ZBL": -2.1, "Kr–C": -7.2, "Molière": 9.7}, "nuclear_stopping": {"Mo on In": {"energy_in_the_laboratory_eV": 5507, "eV_Å²": {"r²SCAN": 2750.0, "ZBL": 2690.0}}, "In on Mo": {"energy_in_the_laboratory_eV": 6590, "eV_Å²": {"r²SCAN": 3290.0, "ZBL": 3220.0}}}}]}, "electronic_states": {"about": "In r²SCAN. The screening is the energy as a share of the bare nuclei's repulsion. The spin is the excess of electrons with one spin over those with the other, or 2S. Where S² is well over S(S + 1), the determinant mixes several spin states, and its spin needn't be the true ground state's. Other methods' spins are given where their lowest configuration's differs. A dipole is positive if the second atom's end is. The next configuration's energy is over the lowest's, and is given only where one that was run lies within 1 eV. It has to differ in its numbers of σ, π, δ or φ electrons, or of doubly filled orbitals.", "values": [{"distance_Å": 0.35, "screening": 0.0969, "electrons": "34 σ, 38 π, 15 δ, 4 φ", "spin": 3, "S²": 3.77, "highest_filled_level_eV": -3.92, "dipole_D": -4.86, "spin_in_other_methods": {"Hartree–Fock": 5}, "next_configuration_eV": 0.19, "starts_tried": 23}, {"distance_Å": 0.4, "screening": 0.0759, "electrons": "36 σ, 37 π, 14 δ, 4 φ", "spin": 3, "S²": 3.77, "highest_filled_level_eV": -4.13, "dipole_D": -1.4, "next_configuration_eV": 0.83, "starts_tried": 19}, {"distance_Å": 0.45, "screening": 0.0609, "electrons": "36 σ, 37 π, 14 δ, 4 φ", "spin": 3, "S²": 3.8, "highest_filled_level_eV": -3.98, "dipole_D": -2.42, "spin_in_other_methods": {"Hartree–Fock": 5}, "next_configuration_eV": 0.86, "starts_tried": 26}, {"distance_Å": 0.5, "screening": 0.05, "electrons": "36 σ, 38 π, 15 δ, 2 φ", "spin": 5, "S²": 8.92, "highest_filled_level_eV": -4.09, "dipole_D": -3.45, "next_configuration_eV": 0.64, "starts_tried": 28}, {"distance_Å": 0.6, "screening": 0.0345, "electrons": "36 σ, 39 π, 16 δ", "spin": 1, "S²": 0.78, "highest_filled_level_eV": -4.21, "dipole_D": -4.89, "next_configuration_eV": 0.94, "starts_tried": 18}, {"distance_Å": 0.7, "screening": 0.0236, "electrons": "36 σ, 39 π, 16 δ", "spin": 1, "S²": 0.77, "highest_filled_level_eV": -3.88, "dipole_D": -4.49, "spin_in_other_methods": {"Hartree–Fock": 3}, "next_configuration_eV": 0.61, "starts_tried": 16}, {"distance_Å": 0.8, "screening": 0.0158, "electrons": "36 σ, 39 π, 16 δ", "spin": 1, "S²": 0.77, "highest_filled_level_eV": -3.79, "dipole_D": -4.49, "spin_in_other_methods": {"Hartree–Fock": 3}, "next_configuration_eV": 0.48, "starts_tried": 15}, {"distance_Å": 0.9, "screening": 0.0109, "electrons": "36 σ, 39 π, 16 δ", "spin": 1, "S²": 0.77, "highest_filled_level_eV": -3.81, "dipole_D": -4.97, "spin_in_other_methods": {"Hartree–Fock": 3}, "next_configuration_eV": 0.41, "starts_tried": 18}, {"distance_Å": 1.0, "screening": 0.0077, "electrons": "36 σ, 39 π, 16 δ", "spin": 1, "S²": 0.76, "highest_filled_level_eV": -3.81, "dipole_D": -5.45, "spin_in_other_methods": {"Hartree–Fock": 3}, "next_configuration_eV": 0.31, "starts_tried": 18}, {"distance_Å": 1.1, "screening": 0.00558, "electrons": "36 σ, 39 π, 16 δ", "spin": 1, "S²": 0.76, "highest_filled_level_eV": -3.83, "dipole_D": -5.58, "spin_in_other_methods": {"Hartree–Fock": 3}, "next_configuration_eV": 0.32, "starts_tried": 18}, {"distance_Å": 1.2, "screening": 0.00409, "electrons": "36 σ, 39 π, 16 δ", "spin": 1, "S²": 0.77, "highest_filled_level_eV": -3.93, "dipole_D": -5.07, "spin_in_other_methods": {"Hartree–Fock": 3}, "next_configuration_eV": 0.46, "starts_tried": 21}, {"distance_Å": 1.3, "screening": 0.003, "electrons": "36 σ, 40 π, 15 δ", "spin": 1, "S²": 0.78, "highest_filled_level_eV": -4.2, "dipole_D": -5.1, "next_configuration_eV": 0.38, "starts_tried": 17}, {"distance_Å": 1.4, "screening": 0.00218, "electrons": "36 σ, 40 π, 15 δ", "spin": 1, "S²": 0.78, "highest_filled_level_eV": -4.01, "dipole_D": -4.34, "spin_in_other_methods": {"Hartree–Fock": 3}, "next_configuration_eV": 0.03, "starts_tried": 22}, {"distance_Å": 1.5, "screening": 0.00156, "electrons": "37 σ, 40 π, 14 δ", "spin": 3, "S²": 3.86, "highest_filled_level_eV": -4.52, "dipole_D": -2.65, "next_configuration_eV": 0.66, "starts_tried": 16}, {"distance_Å": 1.6, "screening": 0.00111, "electrons": "37 σ, 40 π, 14 δ", "spin": 3, "S²": 3.85, "highest_filled_level_eV": -4.4, "dipole_D": -2.56, "starts_tried": 17}, {"distance_Å": 1.8, "screening": 0.000535, "electrons": "37 σ, 40 π, 14 δ", "spin": 3, "S²": 3.9, "highest_filled_level_eV": -4.03, "dipole_D": -2.23, "spin_in_other_methods": {"Hartree–Fock": 5}, "next_configuration_eV": 0.41, "starts_tried": 18}, {"distance_Å": 2.0, "screening": 0.000229, "electrons": "38 σ, 39 π, 14 δ", "spin": 5, "S²": 8.9, "highest_filled_level_eV": -4.12, "dipole_D": -0.72, "spin_in_other_methods": {"LDA": 3, "ωB97M-V": 3}, "next_configuration_eV": 0.25, "starts_tried": 19}, {"distance_Å": 2.2, "screening": 5.46e-05, "electrons": "38 σ, 39 π, 14 δ", "spin": 5, "S²": 9.0, "highest_filled_level_eV": -3.78, "dipole_D": -0.89, "next_configuration_eV": 0.68, "starts_tried": 16}, {"distance_Å": 2.4, "screening": -3.08e-05, "electrons": "38 σ, 39 π, 14 δ", "spin": 5, "S²": 9.16, "highest_filled_level_eV": -3.53, "dipole_D": -1.03, "spin_in_other_methods": {"Hartree–Fock": 7}, "next_configuration_eV": 0.26, "starts_tried": 21}, {"distance_Å": 2.6, "screening": -6.91e-05, "electrons": "39 σ, 38 π, 14 δ", "spin": 5, "S²": 8.88, "highest_filled_level_eV": -3.5, "dipole_D": -1.27, "spin_in_other_methods": {"Hartree–Fock": 7}, "next_configuration_eV": 0.03, "starts_tried": 18}]}, "convergence_with_the_basis": [{"distance_Å": 0.5, "r²SCAN_eV": {"double_zeta": 2988.3, "triple_zeta": 2965.7, "quadruple_zeta": 2953.6}, "triple_over_quadruple_in_%": 0.4}, {"distance_Å": 0.9, "r²SCAN_eV": {"double_zeta": 362.1, "triple_zeta": 358.0, "quadruple_zeta": 356.3}, "triple_over_quadruple_in_%": 0.5}, {"distance_Å": 1.5, "r²SCAN_eV": {"double_zeta": 31.27, "triple_zeta": 30.85, "quadruple_zeta": 30.72}, "triple_over_quadruple_in_%": 0.4}, {"distance_Å": 2.0, "r²SCAN_eV": {"double_zeta": 3.458, "triple_zeta": 3.392, "quadruple_zeta": 3.369}, "triple_over_quadruple_in_%": 0.7}], "against_VASP": {"about": "How close VASP's PAW files can come. These are other runs than those above: r²SCAN without spin and with Fermi smearing of 0.3 eV, for the pair and its atoms, so that both codes treat spin and occupations alike. The values are free energies. VASP had its PBE-made files, a cubic box of 11 Å and the stated cutoff. Its error is against PySCF with all electrons, and includes those of its frozen cores, its overlapping spheres, its cutoff and its box, and that of PySCF's basis. The box's reached 3.5% in tests with Cs, at 3 eV. VASP's error is given as a percentage only where the all-electron repulsion is over 3 eV. A null is a run that didn't converge or finish, as VASP's may not where its spheres overlap far.", "values": [{"distance_Å": 1.0, "all_electrons_eV": 224.4, "VASP_eV": {"Mo and In at 400 eV": 35.23, "Mo_pv and In_d at 400 eV": 107.7, "Mo_sv_GW and In_sv_GW at 900 eV": 252.2}, "error_in_%": {"Mo and In at 400 eV": -84.3, "Mo_pv and In_d at 400 eV": -52.0, "Mo_sv_GW and In_sv_GW at 900 eV": 12.4}}, {"distance_Å": 1.1, "all_electrons_eV": 146.5, "VASP_eV": {"Mo and In at 400 eV": 26.64, "Mo_pv and In_d at 400 eV": 69.99, "Mo_sv_GW and In_sv_GW at 900 eV": 156.7}, "error_in_%": {"Mo and In at 400 eV": -81.8, "Mo_pv and In_d at 400 eV": -52.2, "Mo_sv_GW and In_sv_GW at 900 eV": 7.0}}, {"distance_Å": 1.2, "all_electrons_eV": 97.09, "VASP_eV": {"Mo and In at 400 eV": 20.54, "Mo_pv and In_d at 400 eV": 47.77, "Mo_sv_GW and In_sv_GW at 900 eV": 100.2}, "error_in_%": {"Mo and In at 400 eV": -78.8, "Mo_pv and In_d at 400 eV": -50.8, "Mo_sv_GW and In_sv_GW at 900 eV": 3.2}}, {"distance_Å": 1.3, "all_electrons_eV": 64.53, "VASP_eV": {"Mo and In at 400 eV": 15.93, "Mo_pv and In_d at 400 eV": 34.44, "Mo_sv_GW and In_sv_GW at 900 eV": 65.45}, "error_in_%": {"Mo and In at 400 eV": -75.3, "Mo_pv and In_d at 400 eV": -46.6, "Mo_sv_GW and In_sv_GW at 900 eV": 1.4}}, {"distance_Å": 1.4, "all_electrons_eV": 42.65, "VASP_eV": {"Mo and In at 400 eV": 12.22, "Mo_pv and In_d at 400 eV": 25.72, "Mo_sv_GW and In_sv_GW at 900 eV": 42.96}, "error_in_%": {"Mo and In at 400 eV": -71.3, "Mo_pv and In_d at 400 eV": -39.7, "Mo_sv_GW and In_sv_GW at 900 eV": 0.7}}, {"distance_Å": 1.5, "all_electrons_eV": 27.9, "VASP_eV": {"Mo and In at 400 eV": 9.161, "Mo_pv and In_d at 400 eV": 19.22, "Mo_sv_GW and In_sv_GW at 900 eV": 28.02}, "error_in_%": {"Mo and In at 400 eV": -67.2, "Mo_pv and In_d at 400 eV": -31.1, "Mo_sv_GW and In_sv_GW at 900 eV": 0.4}}, {"distance_Å": 1.6, "all_electrons_eV": 17.92, "VASP_eV": {"Mo and In at 400 eV": 6.603, "Mo_pv and In_d at 400 eV": 13.89, "Mo_sv_GW and In_sv_GW at 900 eV": 17.96}, "error_in_%": {"Mo and In at 400 eV": -63.1, "Mo_pv and In_d at 400 eV": -22.5, "Mo_sv_GW and In_sv_GW at 900 eV": 0.2}}, {"distance_Å": 1.8, "all_electrons_eV": 6.455, "VASP_eV": {"Mo and In at 400 eV": 2.681, "Mo_pv and In_d at 400 eV": 5.925, "Mo_sv_GW and In_sv_GW at 900 eV": 6.462}, "error_in_%": {"Mo and In at 400 eV": -58.5, "Mo_pv and In_d at 400 eV": -8.2, "Mo_sv_GW and In_sv_GW at 900 eV": 0.1}}, {"distance_Å": 2.0, "all_electrons_eV": 1.152, "VASP_eV": {"Mo and In at 400 eV": 0.059, "Mo_pv and In_d at 400 eV": 1.178, "Mo_sv_GW and In_sv_GW at 900 eV": 1.149}}, {"distance_Å": 2.2, "all_electrons_eV": -1.172, "VASP_eV": {"Mo and In at 400 eV": -1.47, "Mo_pv and In_d at 400 eV": -1.137, "Mo_sv_GW and In_sv_GW at 900 eV": -1.173}}, {"distance_Å": 2.4, "all_electrons_eV": -2.066, "VASP_eV": {"Mo and In at 400 eV": -2.145, "Mo_pv and In_d at 400 eV": -2.041, "Mo_sv_GW and In_sv_GW at 900 eV": -2.06}}]}, "notes_on_the_results": {"doubts": ["At 1.6 Å a coupled-cluster amplitude is over 0.25, so one determinant describes the pair poorly, and MP2 and CCSD(T) are less sure there."]}, "run_times": ["a free atom's levels in PySCF, in r²SCAN and then Hartree–Fock, to choose its frozen core, 2 runs (1 atoms): 3 to 10 s each on 16 vCPUs (AMD EPYC).", "all-electron runs of a free atom in PySCF: a search of its configurations in r²SCAN, and then LDA, PBE0, ωB97M-V, Hartree–Fock, MP2 and CCSD(T), 2 runs (1 atoms): 30 to 209 s each on 16 vCPUs (AMD EPYC, Intel Xeon).", "all-electron runs of the pair at each distance in PySCF: a search of its configurations in r²SCAN, and then LDA, PBE0, ωB97M-V, Hartree–Fock, MP2 and CCSD(T) (2 atoms): 6,639 s on 32 vCPUs (AMD EPYC).", "a search of the pair's configurations, in all-electron Hartree–Fock in PySCF (2 atoms): 4,396 s on 16 vCPUs (AMD EPYC).", "all-electron runs of a free atom in PySCF, from each high-spin filling of its s and d orbitals: r²SCAN, LDA, PBE0, ωB97M-V, Hartree–Fock, MP2 and CCSD(T) (1 atoms): 227 s on 16 vCPUs (AMD EPYC).", "all-electron r²SCAN single points without spin in PySCF, of the pair and its atoms (2 atoms): 218 s on 16 vCPUs (AMD EPYC)."]}